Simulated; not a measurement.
{"material": "amorphous Zr₅₀Te₅₀ oxide", "nominal_atomic_percent": {"O": 66.67, "Te": 16.67, "Zr": 16.67}, "how_its_cells_were_made": "The learned potential PET-MAD-S 1.6 cooled 6 melts of about 102 atoms (starting temperature 3500 to 3800 K) at 78 to 84 K/ps, with its pressure corrected to DFT's, to 45% of their starting temperature, and then to 300 K in a few ps. VASP, in r²SCAN+rVV10 without spin, then relaxed each glass's atoms and volume at 0 K. Springs kept the hot anions from pairing. So fast a quench leaves more disorder than a real glass has, and the composition may really crystallise or unmix.", "cells": 6, "density": {"method": "The volume that VASP's r²SCAN+rVV10 gave after the learned potential's quench.", "known_error": "It was 4% from the measured density (root mean square) in 45 oxide glasses and dense films.", "g_per_cm3": 5.34}, "thermal_conductivity": {"method": "Calculated by the harmonic theory of Allen and Feldman, in r²SCAN+rVV10 without spin, by our plane-wave PAW DFT code. That relaxed each cell's atoms again at its volume, to 0.003 eV/Å, and found its force constants by perturbation theory, at 500 eV and Γ. They were interpolated to 4×4×4 wavevectors, with the long-ranged forces of the Born charges. A mode's diffusivity sums its couplings to the others by the heat flux, and we gave that sum's delta function a Gaussian's standard deviation of 0.99 to 1 meV, which is four spacings of the lower half of the modes. The modes have Bose–Einstein statistics, and the structure is frozen at every temperature. Anharmonicity, the long free paths of sound waves, any electrons' heat and a film's interfaces are left out.", "known_error": "It usually reads low, and it failed its check on films. For about 55 bulk oxide glasses at room temperature, it gave a median 0.8 of the measured value, and 0.65 to 1.1 for eight in ten. About a quarter of those were measured as diffusivities, which we multiplied by our own heat capacities. For 19 oxide and nitride films the median was 0.8 too, but that range was 0.5 to 1.6, and it predicted the changes between one laboratory's films no better than assuming none. In–Zn and In–Ga–Zn oxides read 0.45 to 0.75, and no oxide of Hf or Zr could be checked. Other temperatures are nearly unchecked, and the cold values can be much lower still, as Si₃N₄'s was at 100 K.", "numerical_tests": "In tests on three to fourteen oxide cells each, other k-points, a higher cutoff or HSE06 moved the value at 300 K by under 2%. Twice the atoms moved Al₂O₃'s by 2%, and SiO₂'s by −1 ± 8%. VASP's force constants, with our own sum, agreed within 3% in two cells.", "at_300_k_w_per_m_k": 0.655, "its_standard_error_over_the_cells": 0.02, "by_cell_at_300_k_w_per_m_k": {"1": 0.621, "2": 0.647, "3": 0.693, "4": 0.59, "5": 0.646, "6": 0.733}, "thermal_diffusivity_at_300_k_mm2_per_s": 0.301, "by_temperature_w_per_m_k": {"100 K": 0.338, "150 K": 0.459, "200 K": 0.547, "250 K": 0.61, "300 K": 0.655, "400 K": 0.712, "500 K": 0.744, "600 K": 0.763}}, "minimum_thermal_conductivity": {"method": "Cahill and Pohl's formula, for comparison, with the speeds of sound from Voigt's averages of VASP's r²SCAN+rVV10 elastic constants. For those a learned potential proposed how the ions follow a strain.", "known_error": "For about 75 oxides and nitrides, the value at 300 K was a median 1.0 times the measured one, and 0.7 to 1.6 for eight in ten. Such cells' Young's moduli average about a fifth under the measured ones, so the speeds are probably a tenth low.", "longitudinal_and_transverse_speeds_km_per_s": [4.06, 2.3], "at_300_k_w_per_m_k": 0.75, "at_high_temperature_w_per_m_k": 0.8}, "thermodynamics": {"method": "Our harmonic sums over the same r²SCAN+rVV10 modes of our DFT code, at constant volume.", "known_error": "They weren't checked against measurements. They leave out anharmonicity, expansion, the glass transition and the configurational entropy.", "heat_capacity_j_per_g_k": {"100 K": 0.18, "150 K": 0.264, "200 K": 0.327, "250 K": 0.374, "300 K": 0.408, "400 K": 0.451, "500 K": 0.475, "600 K": 0.49}, "vibrational_entropy_at_300_k_j_per_k_and_mole_of_atoms": 21.4, "zero_point_energy_mev_per_atom": 65.2}, "vibrations": {"method": "Our sums over the same harmonic r²SCAN+rVV10 modes and Allen–Feldman diffusivities of our DFT code, with the cells pooled. A participation ratio is 1 where all atoms share a mode's energy equally.", "known_error": "They weren't checked against measurements. In four cells of various glasses, VASP's wavenumbers agreed within about 5 cm⁻¹ (root mean square). So small a cell describes the lowest band poorly, and overstates a localised mode's participation ratio.", "columns": ["per cent of the modes", "their mean diffusivity in mm²/s", "per cent of the conductivity at 300 K", "their mean participation ratio at Γ", "per cent of the infrared intensity at Γ, by the Born charges of every cell"], "by_wavenumber_per_cm": {"0 to 50": [2.6, 0.679, 7.7, 0.22, 0.2], "50 to 100": [8.7, 0.409, 15.2, 0.27, 1.1], "100 to 150": [9.7, 0.328, 13.3, 0.34, 2.0], "150 to 200": [9.6, 0.306, 12.0, 0.4, 4.4], "200 to 250": [9.3, 0.282, 10.2, 0.4, 6.1], "250 to 300": [8.3, 0.257, 8.0, 0.38, 9.3], "300 to 350": [7.5, 0.25, 6.6, 0.37, 12.1], "350 to 400": [7.0, 0.245, 5.7, 0.34, 11.2], "400 to 450": [6.4, 0.248, 4.9, 0.3, 10.4], "450 to 500": [5.8, 0.243, 4.1, 0.26, 8.8], "500 to 550": [4.2, 0.254, 2.8, 0.21, 5.7], "550 to 600": [3.9, 0.249, 2.3, 0.2, 7.0], "600 to 650": [4.4, 0.235, 2.2, 0.2, 8.4], "650 to 700": [3.6, 0.278, 1.9, 0.23, 5.5], "700 to 750": [3.4, 0.269, 1.6, 0.2, 3.2], "750 to 800": [3.5, 0.208, 1.1, 0.16, 2.8], "800 to 850": [1.7, 0.109, 0.3, 0.08, 1.5], "850 to 900": [0.4, 0.062, 0.0, 0.03, 0.5]}}, "dielectric_response": {"method": "Perturbation theory in r²SCAN+rVV10 by our DFT code, on a shifted 2×2×2 mesh, with the ions' part from the harmonic modes at Γ. One soft mode can dominate that part in a cell, so these are medians over every cell.", "known_error": "These weren't themselves checked against measurements. In 356 oxide cells both constants were a median 2% above those of a method in VASP, whose static constant erred by about 25% against measured oxides. That one was 1.6 to 1.8 times too high for five of nine films with much La or Zr, and only 0.4 to 0.6 of the four highest measured constants, those of Nb₂O₅, SrTa₂O₆, LaLuO₃ and a bismuth borate.", "electronic_dielectric_constant": 4.4, "static_dielectric_constant": 20.2, "mean_born_charges_e": {"O": -2.34, "Te": 4.13, "Zr": 5.27}}, "run_times": ["r²SCAN+rVV10 relaxation, perturbation theory with a field and Allen–Feldman sums in our DFT code, 6 runs (102 atoms): 636 to 802 s each on 16 vCPUs (AMD EPYC)."]}